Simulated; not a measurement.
{"material": "amorphous SiO₂/largely crystalline HfO₂ with an oxide layer of 50% Sc and 50% Sr", "family": "dipole layers between amorphous silica and largely crystalline hafnia", "design": {"dopant": "Sr", "codopant": "Sc", "share": 50}, "added_cations_1e14_per_cm2": {"Sc": 3.63, "Sr": 3.63}, "method": "Learned potentials made this structure. NEP89 quenched the two films, and PET-MAD relaxed them, and then, with every mass set to 25 u, melted the middle of the stack at 5000 K, held it at 3200 K for 4.5 ps, cooled it to 1400 K in 9 ps and then to 100 K, and relaxed it. r²SCAN at 500 eV (PAW, Γ point, dipole correction) then relaxed it for up to 12 steps, towards 0.12 eV/Å. Atoms tagged 0 stayed where the potentials put them, and those tagged 2 moved as one body. The undoped stacks' and crystalline oxides' values were calculated beforehand in the DFT code, with the same PAW files. A threshold shift is the vacuum step of a blank, which is the same stack with a layer of HfO₂, less this stack's.", "check_against_measurements": "This method missed its check: for six elements, differences between mean shifts were 0.32 V off, where 0.25 was allowed and predicting no change gives 0.44. That supports a large change's direction, and not its size. The other quantities are unchecked. Measured with Sc alone, in other stacks: −0.05 V for a whole film of its oxide, with fixed charge taken out (Adachi et al., ECS Transactions 11(4), 157, 2007). Measured with Sr alone, in other stacks: the most negative of five caps of unknown dose (Kirsch et al., Applied Physics Letters, 2008), whose shifts were 0.25 to 0.6 V in size (Sivasubramani et al., VLSI Symposium 2007).", "limits": "There is no silicon channel, gate metal or fixed charge, and the layer was put at the interface by hand. The potentials have no explicit long-range electrostatics. PET-MAD's energies favour large dipoles more than r²SCAN's do, so it probably exaggerates differences between layers. The slab's free faces can set its gap. The melt's height is fixed by an assumed volume for each oxide, which the added thickness mostly repeats.", "note": "This is one small glass. Its step scatters from glass to glass by 0.6 to 1.2 V, depending on the layer, so only the mean of many is a prediction. A state's shares are as the DFT code divides it among the atoms, and another division would give other shares.", "zero_of_the_shifts": "The blank only adds HfO₂ to HfO₂, which should shift nothing, yet its vacuum step lies 0.26 ± 0.05 V from that of the stack with no layer, for an unknown cause. So the zero of these shifts is unsure by about that much, and those from the blank were mostly more negative than the measured ones.", "threshold_shift_of_all_cells_V": {"mean": -0.715, "standard_error": 0.079, "cells": 128, "mean_from_the_stack_with_no_layer": -0.45}, "r2SCAN": {"vacuum_step_hafnia_less_silica_eV": -0.278, "slab_gap_eV": 4.064, "highest_filled_state_shares": {"O": 0.94, "Si": 0.0, "Hf": 0.05, "Sc": 0.01, "Sr": 0.0}, "lowest_empty_state_shares": {"O": 0.57, "Si": 0.11, "Hf": 0.02, "Sc": 0.24, "Sr": 0.07}, "threshold_shift_V": -1.552, "largest_force_left_eV_per_angstrom": 0.116, "dopants": {"Sc": {"effective_coordination_number": 4.56, "oxygen_bond_angstrom": 2.053, "share_of_its_oxygens_on_Si": 0.44, "share_of_its_oxygens_on_Hf": 0.56}, "Sr": {"effective_coordination_number": 4.68, "oxygen_bond_angstrom": 2.504, "share_of_its_oxygens_on_Si": 0.4, "share_of_its_oxygens_on_Hf": 0.6}}, "Si_O_Si_bridges": 42, "oxygens_on_one_Si": 12, "O_O_bonds": 0}, "structure_from_the_learned_potentials": {"cell_angstrom": [10.5, 10.5, 29.0], "elements": "O O Si O O Si O O O O Si Si O Si O O Si Si Si O Si O O O Si Si O O O O Si Si O O O O Si O O O O O Si O Si Si O Si O O O O Si O O O O O O O O Si O Si Si Si O O Si O O O O O Hf O O O O O O Hf Hf Hf Hf O Hf Hf O O O O O O O Hf O Hf O O O O O O Hf O Hf Hf O O Hf O Hf O O O O O Hf Hf Hf O O Hf O O O Hf O O O Hf Hf O O Hf O O O O Hf Hf O O O O O O Sc O Sc Sr Sr O O O Sr O Sc O Sr Sc", "tags": "100111001101111001110010100101000110100000010100001100010110011111110101211221212111122111112222212112211222112221221111111122221112212212112222111111111111111111", "positions_angstrom": [[10.178, 5.243, 11.08], [4.109, 6.675, 7.432], [1.584, 4.051, 7.956], [0.213, 8.99, 12.654], [7.416, 5.299, 10.927], [1.115, 5.861, 10.637], [2.352, 7.379, 5.679], [8.678, 5.124, 7.572], [2.009, 2.03, 9.518], [9.055, 3.189, 9.65], [1.629, 8.667, 6.4], [9.242, 8.381, 13.018], [8.471, 1.961, 15.534], [2.128, 8.492, 9.543], [5.567, 9.078, 11.771], [1.655, 8.47, 8.026], [7.398, 9.168, 8.488], [1.643, 9.463, 13.376], [6.931, 9.944, 11.471], [4.186, 2.246, 12.517], [3.836, 0.393, 6.257], [2.869, 3.189, 7.488], [4.17, 7.229, 12.728], [0.127, 3.354, 7.791], [3.681, 5.664, 12.467], [7.943, 5.652, 6.208], [7.91, 9.407, 5.388], [2.187, 10.082, 9.765], [6.96, 10.434, 7.568], [1.063, 7.407, 10.173], [5.672, 6.67, 7.852], [6.789, 10.482, 5.948], [5.194, 10.15, 5.707], [3.584, 8.0, 10.174], [6.876, 6.632, 15.805], [5.534, 3.272, 6.614], [7.898, 0.757, 16.482], [0.074, 8.82, 5.912], [6.182, 8.06, 8.548], [6.534, 6.389, 6.521], [7.602, 4.289, 5.336], [2.514, 9.981, 6.005], [3.943, 3.288, 6.258], [4.395, 0.93, 10.283], [9.007, 8.393, 6.114], [4.036, 8.472, 11.665], [3.984, 0.674, 7.863], [2.973, 6.073, 6.426], [8.116, 2.613, 7.239], [3.692, 1.853, 5.503], [0.662, 2.608, 12.235], [1.537, 4.661, 9.541], [9.042, 3.619, 8.087], [3.614, 4.779, 5.604], [7.008, 1.477, 5.303], [4.756, 5.262, 11.313], [8.846, 6.849, 5.562], [2.197, 5.733, 11.802], [8.8, 7.064, 12.182], [8.65, 8.45, 7.713], [5.913, 5.393, 8.82], [3.104, 0.867, 9.291], [8.614, 4.417, 13.115], [8.721, 5.451, 11.896], [5.17, 1.919, 11.307], [5.988, 4.782, 10.363], [8.091, 9.564, 12.575], [5.837, 3.16, 10.454], [7.038, 2.917, 6.073], [7.586, 9.668, 10.017], [1.665, 5.462, 7.177], [2.91, 9.433, 12.288], [0.489, 6.067, 23.691], [3.662, 4.179, 17.709], [2.75, 4.446, 19.592], [8.13, 7.808, 21.682], [5.409, 0.813, 21.877], [6.117, 4.272, 17.11], [8.174, 2.557, 23.636], [4.131, 9.591, 19.993], [0.484, 2.567, 23.696], [5.274, 9.665, 18.192], [2.789, 7.7, 19.623], [2.721, 8.423, 16.367], [5.631, 6.293, 17.415], [0.482, 9.57, 23.697], [6.882, 4.308, 23.263], [7.933, 7.896, 19.496], [9.34, 9.558, 20.003], [3.795, 2.634, 19.953], [9.104, 4.615, 17.754], [9.075, 0.393, 17.614], [8.13, 4.306, 21.678], [8.174, 9.553, 23.642], [5.409, 4.313, 21.873], [1.632, 7.818, 23.268], [0.159, 0.815, 21.88], [2.765, 0.704, 19.618], [2.88, 7.824, 21.681], [1.081, 4.033, 18.63], [6.597, 1.154, 17.432], [8.13, 0.805, 21.684], [5.409, 7.816, 21.875], [9.161, 2.6, 20.017], [5.239, 2.718, 18.155], [0.157, 7.818, 21.881], [4.294, 2.564, 22.163], [6.88, 7.808, 23.266], [1.127, 5.538, 16.38], [9.308, 6.074, 19.998], [1.63, 0.818, 23.271], [8.179, 6.052, 23.637], [9.545, 2.562, 22.165], [4.051, 6.003, 20.03], [5.733, 2.561, 23.691], [2.925, 9.569, 23.641], [6.689, 8.141, 17.741], [1.455, 9.917, 16.766], [8.088, 4.337, 19.503], [0.307, 9.59, 18.364], [2.831, 4.79, 15.835], [1.035, 1.045, 18.81], [1.474, 7.691, 17.948], [0.238, 5.859, 18.259], [2.88, 4.316, 21.677], [2.93, 6.068, 23.632], [2.927, 2.571, 23.639], [9.547, 6.062, 22.164], [4.166, 7.868, 18.147], [6.61, 2.868, 19.514], [6.816, 9.728, 19.573], [9.543, 9.565, 22.168], [6.878, 0.808, 23.268], [4.441, 9.432, 16.211], [5.736, 6.062, 23.687], [4.297, 6.065, 22.159], [9.366, 7.849, 17.938], [0.159, 4.313, 21.879], [1.526, 6.119, 19.853], [7.48, 9.917, 15.665], [1.634, 4.315, 23.266], [4.292, 9.565, 22.166], [5.732, 9.561, 23.694], [2.88, 0.822, 21.684], [2.133, 2.985, 15.267], [6.845, 6.067, 19.168], [2.082, 8.384, 14.492], [6.557, 1.015, 11.754], [2.32, 2.267, 13.42], [4.004, 6.508, 16.039], [0.448, 2.955, 10.368], [7.995, 4.478, 15.566], [9.0, 1.898, 13.103], [3.51, 4.842, 13.815], [9.13, 8.028, 14.557], [1.651, 9.402, 19.848], [0.366, 2.372, 17.013], [1.506, 0.493, 13.813], [8.214, 8.129, 16.28], [4.133, 0.921, 18.118], [5.625, 8.353, 14.495], [8.103, 0.858, 19.603]]}, "structure_after_r2SCAN": {"cell_angstrom": [10.5, 10.5, 29.0], "elements": "O O Si O O Si O O O O Si Si O Si O O Si Si Si O Si O O O Si Si O O O O Si Si O O O O Si O O O O O Si O Si Si O Si O O O O Si O O O O O O O O Si O Si Si Si O O Si O O O O O Hf O O O O O O Hf Hf Hf Hf O Hf Hf O O O O O O O Hf O Hf O O O O O O Hf O Hf Hf O O Hf O Hf O O O O O Hf Hf Hf O O Hf O O O Hf O O O Hf Hf O O Hf O O O O Hf Hf O O O O O O Sc O Sc Sr Sr O O O Sr O Sc O Sr Sc", "tags": "100111001101111001110010100101000110100000010100001100010110011111110101211221212111122111112222212112211222112221221111111122221112212212112222111111111111111111", "positions_angstrom": [[10.258, 5.347, 11.049], [4.109, 6.675, 7.432], [1.584, 4.051, 7.956], [0.349, 9.215, 12.586], [7.525, 5.492, 10.832], [1.234, 5.875, 10.643], [2.352, 7.379, 5.679], [8.678, 5.124, 7.572], [2.008, 2.08, 9.503], [9.048, 3.242, 9.657], [1.629, 8.667, 6.4], [9.378, 8.593, 12.951], [8.482, 2.633, 15.472], [2.212, 8.547, 9.512], [5.682, 9.166, 11.693], [1.655, 8.47, 8.026], [7.398, 9.168, 8.488], [1.804, 9.695, 13.239], [7.028, 10.065, 11.436], [4.24, 2.466, 12.476], [3.836, 0.393, 6.257], [2.869, 3.189, 7.488], [4.204, 7.371, 12.59], [0.127, 3.354, 7.791], [3.82, 5.78, 12.434], [7.943, 5.652, 6.208], [7.91, 9.407, 5.388], [2.222, 10.137, 9.715], [6.96, 10.434, 7.568], [1.245, 7.435, 10.232], [5.672, 6.67, 7.852], [6.789, 10.482, 5.948], [5.194, 10.15, 5.707], [3.722, 8.116, 10.036], [6.842, 7.224, 15.721], [5.534, 3.272, 6.614], [7.942, 1.38, 16.364], [0.074, 8.82, 5.912], [6.182, 8.06, 8.548], [6.534, 6.389, 6.521], [7.602, 4.289, 5.336], [2.514, 9.981, 6.005], [3.943, 3.288, 6.258], [4.427, 1.086, 10.253], [9.007, 8.393, 6.114], [4.149, 8.598, 11.528], [3.984, 0.674, 7.863], [2.973, 6.073, 6.426], [8.116, 2.613, 7.239], [3.692, 1.853, 5.503], [0.636, 2.771, 12.241], [1.587, 4.68, 9.527], [9.042, 3.619, 8.087], [3.614, 4.779, 5.604], [7.008, 1.477, 5.303], [4.89, 5.355, 11.304], [8.846, 6.849, 5.562], [2.316, 5.644, 11.806], [8.962, 7.287, 12.071], [8.65, 8.45, 7.713], [5.913, 5.393, 8.82], [3.125, 0.937, 9.288], [8.637, 4.715, 13.078], [8.813, 5.679, 11.821], [5.221, 2.046, 11.295], [6.106, 4.865, 10.361], [8.221, 9.751, 12.503], [5.991, 3.25, 10.479], [7.038, 2.917, 6.073], [7.645, 9.733, 9.976], [1.665, 5.462, 7.177], [3.045, 9.59, 12.128], [0.571, 6.76, 23.542], [3.677, 4.668, 17.553], [2.839, 5.108, 19.466], [8.211, 8.502, 21.534], [5.491, 1.506, 21.729], [6.212, 4.926, 17.17], [8.256, 3.25, 23.488], [4.19, 10.279, 19.844], [0.566, 3.261, 23.548], [5.301, 10.33, 18.027], [2.826, 8.375, 19.499], [2.718, 8.992, 16.284], [5.661, 6.942, 17.386], [0.564, 10.263, 23.549], [6.964, 5.001, 23.115], [7.984, 8.618, 19.357], [9.401, 10.24, 19.865], [3.92, 3.295, 19.819], [9.158, 5.274, 17.629], [9.085, 1.101, 17.537], [8.211, 4.999, 21.53], [8.256, 10.247, 23.494], [5.49, 5.006, 21.725], [1.713, 8.512, 23.12], [0.241, 1.508, 21.732], [2.807, 1.378, 19.471], [2.961, 8.518, 21.533], [1.123, 4.692, 18.618], [6.552, 1.717, 17.199], [8.211, 1.498, 21.536], [5.49, 8.509, 21.727], [9.261, 3.302, 19.854], [5.301, 3.306, 18.06], [0.239, 8.511, 21.733], [4.375, 3.257, 22.015], [6.962, 8.502, 23.118], [1.198, 6.091, 16.321], [9.389, 6.733, 19.851], [1.711, 1.511, 23.123], [8.26, 6.746, 23.489], [9.627, 3.256, 22.017], [4.149, 6.667, 19.827], [5.814, 3.254, 23.542], [3.007, 10.263, 23.493], [6.714, 8.804, 17.59], [1.369, 10.427, 16.509], [8.12, 4.999, 19.357], [0.331, 10.275, 18.203], [2.863, 5.282, 15.757], [1.118, 1.695, 18.566], [1.486, 8.315, 17.869], [0.298, 6.515, 18.2], [2.962, 5.009, 21.529], [3.012, 6.761, 23.484], [3.009, 3.264, 23.491], [9.629, 6.755, 22.016], [4.179, 8.535, 18.009], [6.741, 3.377, 19.378], [6.866, 10.417, 19.403], [9.625, 10.258, 22.02], [6.96, 1.501, 23.12], [4.426, 10.027, 16.063], [5.818, 6.755, 23.539], [4.379, 6.758, 22.011], [9.38, 8.542, 17.786], [0.241, 5.006, 21.731], [1.62, 6.777, 19.777], [7.705, 10.548, 15.461], [1.716, 5.009, 23.118], [4.374, 10.258, 22.018], [5.814, 10.254, 23.546], [2.962, 1.515, 21.536], [2.03, 3.515, 15.141], [6.921, 6.777, 19.095], [2.28, 8.654, 14.375], [6.58, 1.109, 11.743], [2.345, 2.561, 13.42], [4.033, 7.035, 15.983], [0.447, 2.994, 10.374], [8.003, 5.123, 15.45], [8.873, 2.234, 13.118], [3.802, 5.11, 13.863], [9.246, 8.236, 14.489], [1.709, 10.095, 19.674], [0.251, 3.172, 16.982], [1.76, 0.719, 13.679], [8.231, 8.718, 16.119], [4.133, 1.563, 17.948], [5.383, 8.661, 14.411], [8.141, 1.574, 19.493]]}, "run_times": ["melt and quench of 2 cells with the learned potential PET-MAD, 64 runs (162 atoms): 1,805 to 4,701 s each on 4 vCPUs (AMD EPYC, Intel Xeon).", "r²SCAN relaxation, 128 runs (162 atoms): 118 to 1,779 s each on 16 vCPUs (AMD EPYC, Intel Xeon).", "HSE06 single point, 4 runs (162 atoms): 430 to 992 s each on 16 vCPUs (AMD EPYC, Intel Xeon)."]}